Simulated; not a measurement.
{"formula": "Y2ZnS4", "space_group": "Pnma", "property": "point defect", "of": {"defect": "interstitial H"}, "method": {"name": "HSE06 supercell at one k-point, with the atoms held where r²SCAN left them after a search in PBEsol, and corrected for its size", "program": "VASP 6.6.1, with our DFT code for the band gap and the permittivities, and pydefect 0.10.1 for the correction", "known_error": "Hydrogen's levels were 0.09 eV from measured ones on average in eight semiconductors, though in wide gaps it came out deep where a shallow state is also seen."}, "notes": ["Charges from +1 to −1 were calculated, in a supercell of 56 atoms whose images lie 10.1 Å apart. There, at one mean-value k-point, away from Γ, VASP relaxed eleven defect structures with PBEsol, and then, with r²SCAN, the best at each charge that the defect held. A relaxation stops, often at its first step in the second functional, once it is predicted to gain under 4 meV more in the first or 8 meV in the second, and that gain is counted. One that runs out of steps may have up to 50 meV left. The size correction (after Kumagai and Oba) uses a static permittivity of 11.8 to 14.0 by axis.", "Only its likeliest places were calculated, so a lower one may have been missed. Only the nearest neighbours are listed, so longer bonds may be left out.", "The remaining notes are on the crystal's structure and ground state.", "The gap in r²SCAN is typically 20 to 30% too narrow, by our tests."], "caution": "Some of these results are doubtful; see the notes after them.", "values": {"host_band_gap_eV": 3.38, "stable_charges": null, "transition_levels": [{"charges": "+1/-1", "above_valence_band_eV": null, "below_conduction_band_eV": null}]}, "structure": {"cell": {"a": 13.518, "b": 7.892, "c": 6.306}, "sites": [["Y", "4a", 0, 0, 0], ["Y", "4c", 0.2336, 0.25, 0.4947], ["Zn", "4c", 0.4081, 0.25, 0.912], ["S", "4c", 0.0687, 0.25, 0.7414], ["S", "4c", 0.4096, 0.25, 0.2738], ["S", "8d", 0.1679, 0.5158, 0.2463]], "relaxed_in": "r²SCAN", "starting_structure": "a calculated one from the Materials Project"}, "ground_state": {"method": "r²SCAN", "program": "our DFT code", "energy_above_hull_meV_per_atom": 17, "magnetic_order": "none"}, "notes_on_the_results": {"notes": ["VASP then ran HSE06 on two of the defect's structures and on the perfect cell, with the atoms held. Those are the states that were stable in r²SCAN or might become so, and the hybrid hasn't tested any other charge. The valence-band top is the perfect cell's highest level, moved by r²SCAN's step from its k-point to the true top, and the gap of 3.4 eV is HSE06's by our DFT code.", "As the Fermi level rises through the gap, the defect's charge seems to go from +1 to −1. (+1/−1) isn't settled: at a charge of 0, the search for a trapped electron found only one that has at most a quarter of its orbital on any one atom, and whose depth this method can't give. Whatever that state's energy, the charges +1 and −1 cross 2.13 eV above the valence-band top and 1.26 eV below the conduction-band bottom, so the donor level is at least that deep. The charge of −1 may not be stable at all, since the state at a charge of 0 may lie lower.", "Counting from the valence-band top, the study from r²SCAN's energies, in the same gap, has (+1/−1) unsettled at 2.06 eV.", "At a charge of +1, it has 1 S at 1.34 Å. At a charge of −1, it has 3 Y at 2.25 to 2.33 Å and 3 S at 2.73 Å.", "HSE06 often makes so wide a gap too narrow, by a few tenths of an eV or, in the widest, by over 2 eV, so levels may lie further from one edge or both than is given, and one just inside the true gap may be missed.", "The remaining notes are on the crystal's structure and ground state.", "Learned potentials relaxed some other structures of this formula and put them higher, and DFT didn't calculate them, so one may still be lower."]}, "run_times": {"this_property": ["Our DFT code, r²SCAN single point (28 atoms, 18 k-points): 12 s on 4 vCPUs (AMD EPYC 9R45).", "Our DFT code, HSE06 single point (28 atoms, 18 k-points): 1.9 min on 32 vCPUs (AMD EPYC).", "Our DFT code, r²SCAN single point with band energies (28 atoms, 32 k-points, bands at 4 k-points): 35 s on 4 vCPUs (Intel Xeon 6975P-C).", "Our DFT code, r²SCAN DFPT Γ-point phonons, permittivity and Born charges with their ground state (28 atoms, 24 k-points, further k-points of its own for the field's response): 6.5 min on 16 vCPUs (AMD EPYC).", "pydefect, finite-size charge corrections, 17 runs: 2 to 3 s each on 4 vCPUs, summing to 38 s.", "Its runs, timed or not, include those on the perfect crystal, and the semilocal search for the defect's structures."]}}